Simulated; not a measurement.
{"formula": "GaAlO3", "space_group": "Pna2_1", "property": "refractive index and optical absorption", "method": {"name": "r²SCAN by independent particles, moved to HSE06's gap, without excitons, local fields, phonons or spin–orbit coupling", "program": "dft", "known_error": "In our tests on 54 crystals with direct gaps over 1.2 eV, it missed the refractive index measured below the gap by 3% on average, while Abbe numbers were about a quarter too high, and absorption near the edge was often only half the measured."}, "notes": ["The remaining notes are on the crystal's structure and ground state.", "The gap in r²SCAN is typically 20 to 30% too narrow, by our tests."], "values": {"refractive_index_at_long_wavelengths": 1.79, "electronic_permittivity": 3.21, "refractive_index_at_589_nm": 1.81, "refractive_index_at_589_nm_by_polarisation": {"along a": 1.82, "along b": 1.82, "along c": 1.8}, "birefringence_at_long_wavelengths": 0.027, "birefringence_at_589_nm": 0.027, "abbe_number": 60, "onset_of_direct_absorption_at_1_per_μm_eV": 5.33, "onset_above_band_gap_eV": 0.05, "onset_of_direct_absorption_at_10_per_μm_eV": 6.49, "direct_absorption_at_589_nm_per_μm": 0, "efficiency_of_an_ideal_solar_cell_0.5_μm_thick_by_direct_absorption_percent": 0.0}, "structure": {"cell": {"a": 4.94, "b": 8.513, "c": 9.063}, "sites": [["Ga", "4a", 0.1811, 0.1495, 0], ["Ga", "4a", 0.1848, 0.8421, 0.1862], ["Al", "4a", 0.1787, 0.4659, 0.2016], ["Al", "4a", 0.1888, 0.1576, 0.4093], ["O", "4a", 0.0175, 0.6793, 0.0592], ["O", "4a", 0.0301, 0.3359, 0.0597], ["O", "4a", 0.0372, 0.0126, 0.5605], ["O", "4a", 0.1491, 0.8308, 0.8223], ["O", "4a", 0.1511, 0.5073, 0.7909], ["O", "4a", 0.1685, 0.155, 0.7954]], "relaxed_in": "r²SCAN", "starting_structure": "a calculated one from the Materials Project"}, "ground_state": {"method": "r²SCAN", "program": "dft", "energy_above_hull_meV_per_atom": 30, "magnetic_order": "none"}, "notes_on_the_results": {"notes": ["Every transition is moved up by 1.12 eV, which makes the least direct gap 5.29 eV, as in HSE06. That is also its band gap.", "The transition across r²SCAN's least direct gap, at Γ, is allowed: its Kane energy 2|p|²/m is 2.79 eV, as a mean over polarisations (2.4 along a, 0.00 along b and 5.9 along c). That is summed over the 2 transitions within about 0.03 eV of the lowest.", "Some polarisation reaches 1 per μm at 5.30 eV, and at 5.49 eV all of them do, a spread of 0.20 eV. By axis, it is first reached at 5.35 eV along a, 5.49 eV along b and 5.30 eV along c.", "The onsets share the error of HSE06's gap. In our tests on crystals other than halides to which it gave 4 to 6 eV, HSE06 missed 14 measured band gaps by 0.4 eV on average, nearly always too narrow, and 28 edges of absorption by as much, either way."]}, "run_times": {"this_property": ["HSE06 single point with band energies (40 atoms, 16 k-points, bands at 5 k-points): 99 s on 16 vCPUs (Intel Xeon).", "r²SCAN single point with independent-particle optics (40 atoms, 54 k-points, 95 empty bands): 21 min on 4 vCPUs (AMD EPYC).", "r²SCAN single point with independent-particle optics (40 atoms, 54 k-points, 1 k-point for the optics, 60 empty bands): 13 s on 16 vCPUs (AMD EPYC).", "Together these used 1.9 vCPU-hours."]}}